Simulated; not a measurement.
{"formula": "LaMgAg2Au4", "space_group": "R-3m", "property": "Mössbauer parameters", "of": {"nucleus": "197Au"}, "method": {"name": "r²SCAN", "program": "dft", "known_error": "Those of linear gold(I) were 11 to 38% too small, and those of square-planar gold(III) up to 1.9 mm/s off, most of all where the measured one is near zero."}, "notes": ["Spin–orbit coupling is left out, which can move the gradients at and beside Au. In our tests it moved some heavy elements' by next to nothing, and Bi's in Bi₂Se₃ by over half.", "The line was fitted to shifts from −1.47 to +2.45 mm/s, so one outside that range may be further off."], "structure": {"cell": {"a": 4.695, "c": 25.619}, "sites": [["La", "3a", 0, 0, 0], ["Mg", "3b", 0, 0, 0.5], ["Ag", "6c", 0, 0, 0.2414], ["Au", "6c", 0, 0, 0.128], ["Au", "6c", 0, 0, 0.3946]], "relaxed_in": "r²SCAN", "starting_structure": "a calculated one from the Alexandria database"}, "values": {"sites": {"Au1": {"isomer_shift_mm_per_s": null, "quadrupole_splitting_mm_per_s": 0.93, "Vzz_1e21_V_per_m2": 8.81, "asymmetry": 0, "Vzz_axis": "along c (towards a neighbouring Ag)"}, "Au2": {"isomer_shift_mm_per_s": null, "quadrupole_splitting_mm_per_s": 1.11, "Vzz_1e21_V_per_m2": 10.5, "asymmetry": 0, "Vzz_axis": "along c (towards a neighbouring Mg)"}}}, "ground_state": {"method": "r²SCAN", "program": "dft", "energy_above_hull_meV_per_atom": 86, "magnetic_order": "none"}, "notes_on_the_results": {"notes": ["The parameters are for atoms at rest. Velocities are for the γ ray of 77.3 keV. The splitting has the sign of eQVzz, for the ground level's tabulated quadrupole moment Q of +547 mb (Stone, IAEA, INDC(NDS)-0833, 2021). A site's number counts its element's sites in the structure's order.", "At Au1 the isomer shift comes out as +3.41 mm/s.", "At Au2 the isomer shift comes out as +5.99 mm/s.", "By Löwdin's projections in the DFT code, Au1's d orbitals hold 9.80 electrons, and dxy + dx²−y² − (dxz + dyz)/2 − dz² is +0.01, with z along the axis of Vzz; Au2's d orbitals hold 9.70 electrons, and dxy + dx²−y² − (dxz + dyz)/2 − dz² is −0.01, with z along the axis of Vzz. These counts move charge from anions to cations, so they compare only between sites with like neighbours, and to about 0.03 electron. A positive imbalance makes Vzz more positive, but uneven p orbitals, which aren't counted, often outweigh it.", "The isomer shift is against a source in Pt, from the density at the nucleus by a straight line that is fitted to the measured shifts of 12 sites. It misses those by nearly a fifth of their range, so the shift isn't given as a value."]}, "run_times": {"this_property": ["r²SCAN single point with electric field gradients (8 atoms, 2,916 k-points): 1.9 min on 4 vCPUs (Intel Xeon).", "r²SCAN single point with electric field gradients on a coarser k-mesh as a check (8 atoms, 1,323 k-points): 28 s on 4 vCPUs (Intel Xeon).", "r²SCAN single point (8 atoms, 578 k-points): 22 s on 4 vCPUs (AMD EPYC).", "Together these used 11 vCPU-minutes."]}}